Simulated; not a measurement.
{"formula": "Sr2CuAu6Al", "space_group": "C2/m", "property": "optical response and colour of a metal", "method": {"name": "r²SCAN", "program": "dft", "known_error": "In our tests on 21 metals, its reflectance near 633 nm missed the measured one by 4 percentage points in the median, but by 19 to 28 in copper, TiN and AuAl₂, and in an earlier test by 38 in VN."}, "notes": ["The spectrum is that of independent particles, without local fields or spin–orbit coupling. The free electrons' damping isn't calculated, but taken as 0.1 eV. The transitions between bands are smeared by 0.1 eV, and their lifetimes, which would smooth peaks and dips, are left out.", "A reflectance is a flat surface's at normal incidence, and the colour is that of its mirror reflection in daylight. They and ε are means over polarisations. The film is free-standing and has that mean ε, and the sunlight is AM1.5G. The sphere is far smaller than the wavelength, and a value for a range is a mean over photon energy.", "r²SCAN puts the filled d bands of Au too high, so any transitions from them begin too low, in a true metal by some tenths of an eV.", "The lowest plasmon is taken as the first energy at which ε₁ rises through zero with an ε₂ under 2, or under 5 if that zero is sharp. The strongest peak of energy loss can lie far higher. Over 8 eV ε₁ often grazes zero, so the plasmon can be many eV wide, and another zero could have counted. Its energy hasn't been tested against measurement."], "values": {"unscreened_plasma_energy_of_free_electrons_eV": 4.14, "least_unscreened_plasma_energy_over_polarisations_eV": 3.43, "polarisation_of_plasmon_and_onset": "in the direction in which the crystal conducts best", "lowest_plasmon_eV": 8.15, "interband_onset_eV": null, "reflectance_percent": {"450 nm": 56, "550 nm": 59, "633 nm": 60, "650 nm": 61}, "permittivity_at_633_nm": {"ε1": -7.2, "ε2": 15}, "interband_ε2": {"0.5 eV": 73, "0.75 eV": 44, "1 eV": 34, "1.25 eV": 24, "1.5 eV": 20, "2 eV": 14, "3 eV": 6.8, "5 eV": 4.2}, "plasmonic_quality_−ε1/ε2_at_633_nm": 0.48, "colour_CIELAB": {"L*": 81, "a*": 0, "b*": 3, "C*": 3}, "sunlight_absorbed_by_an_opaque_piece_percent": 35, "daylight_through_a_10_nm_film_percent": 32, "width_of_hyperbolic_range_eV": 0.0, "absorption_of_a_small_sphere_in_water_um2_per_um3": {"400 to 700 nm": 26, "700 to 1350 nm": 5.5}, "mean_interband_ε2_from_800_to_2500_nm": 36}, "structure": {"cell": {"a": 12.557, "b": 5.667, "c": 8.558, "beta": 131.62}, "sites": [["Sr", "4i", 0.2594, 0, 0.8098], ["Cu", "2a", 0, 0, 0], ["Au", "4i", 0.248, 0, 0.3682], ["Au", "8j", 0.0121, 0.2461, 0.2667], ["Al", "2d", 0, 0.5, 0.5]], "relaxed_in": "r²SCAN", "starting_structure": "a calculated one from the Alexandria database"}, "ground_state": {"method": "r²SCAN", "program": "dft", "energy_above_hull_meV_per_atom": 73, "magnetic_order": "none"}, "notes_on_the_results": {"notes": ["The free electrons' plasma energy is 4.14 eV (4.5 along b, 4.4 at 19° from a and 3.4 at 61° from c). The plasmon is given for light polarised in the direction in which the crystal conducts best. With the transitions between bands, the lowest plasmon lies at 8.15 eV, where that polarisation's ε₁ rises through zero and ε₂, with the free electrons' part, is 1.8.", "For light polarised in the direction in which the crystal conducts best, the ε₂ of the transitions between bands is already over 1 at 0.3 eV, the lowest energy that is looked at, so no onset is given. A clear window, in which it stays under 1 just above the plasmon, is looked for only where the plasmon lies under 5 eV.", "At 633 nm, depending on the polarisation, the reflectance runs from 58 to 62%, a contrast of 4 points.", "The absorption of a small sphere of it in water has no strong, clear peak between 0.5 and 5 eV, but rises to 78 μm² per μm³ by 5 eV. The sphere's plasmon needs ε₁ near −3.5 and a small ε₂.", "From 4.27 eV to 6.09 eV, ε₁ is negative for one polarisation and positive for another, and that is the widest of several such stretches. But to count as hyperbolic it has to be larger in size than ε₂ in both, and no such range is 0.05 eV wide. Within that stretch it comes nearest at 5.00 eV, where ε is −1.3 + 4.5i nearly perpendicular to the bc plane and 1.3 + 3.9i at 6° from c."]}, "run_times": {"this_property": ["r²SCAN single point with independent-particle optics (10 atoms, 288 k-points, 144-point k-mesh for the optics, 155 bands, k·p interpolation between the k-points): 41 s on 16 vCPUs (AMD EPYC)."]}}